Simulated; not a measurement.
{"property": "core-level binding energies and their shifts (XPS)", "surface": "bare RuAl(110)", "species": "TiBr4 (titanium tetrabromide), after a reaction on the surface. It is split into Br3Ti (bonded to the surface's Al and Ru) and Br (bonded to the surface's Ru). Within the adsorbate 1 Br–Ti bond opened.", "structure_from": "r²SCAN+rVV10 in our DFT code relaxed it, after a search with a learned potential. That search was for the whole adsorbate and met this product on the way, so other products may lie lower, and the barrier to it wasn't calculated. In that functional it lies at -4.02 eV from the clean slab and the free adsorbate.", "series": ["Core levels of the products of the adsorption of compounds of Ti on bare RuAl(110), changing the ligands", "Core levels of the products of the adsorption of TiBr4 on bare silicides and aluminides, changing the compound"], "slab": "The slab was cut from the bulk crystal, with 4 atomic layers. The lowest 2 are held at the bulk's places. Here its cell has 32 Ru, 32 Al, Ti and 4 Br in all, on 1.00 nm², which makes 1.00 of the added species per nm².", "definition": "A binding energy is the energy that takes one electron out of that atom's core shell, with the other electrons relaxed and the nuclei held, as in the main line of an X-ray photoelectron spectrum (XPS). It counts from the Fermi level. For a shift from a gas, the clean face's work function is added. A shift is this line less the other, so that a positive one is a higher binding energy. Its initial-state part is the change in the depth of the shell's Kohn–Sham level without a hole, and its final-state part is the rest, which is negative where the hole is better screened. Satellites, multiplets and vibrations are left out.", "method": "Plane-wave PAW DFT in VASP 6.6.1, in r²SCAN, RPBE and PBEsol, all on that one structure, with a cutoff of 450 eV, real-space projectors, Gaussian smearing of 0.15 eV, a Γ-centred 3×3 mesh, and the Coulomb kernel cut off across the vacuum. The PAW files are Ru, Al_GW, Ti_sv and Br_GW. Each energy is the difference of two self-consistent total energies, with and without the hole (ΔSCF). The hole is spherical and has no spin, and the rest of the core is frozen. The runs have no spin. The electron goes to the Fermi level. Our own classical correction, for a charge and its mirror image with the calculated dipole, takes out the repulsion of the hole's periodic images. Charges are Bader's, from critic2, and count the hole's own. They're only a rough guide to a shift, since a hole makes its atom's basin swell, and the border between two atoms of one element moves easily. So a species' gain of Bader electrons overstates what the hole draws from the slab, most of all where its atom is bonded to the surface. A bond here is a distance within about 0.4 Å of the sum of two covalent radii.", "scale": "The calculation gives only differences, so each functional is made to match one measured line of each element, which no shift depends on: Ti 2p3/2 at 453.8 eV from the Fermi level in titanium (as given by the X-Ray Data Booklet); Br 3d5/2 at 77.36 eV in HBr gas (as given by Beach, 1985); Ru 3d5/2 at 280 eV from the Fermi level in ruthenium (as given by the X-Ray Data Booklet); Al 2p3/2 at 72.7 eV from the Fermi level in aluminium (as given by Preobrajenski et al., 2021).", "known_errors": "Our lab check was on faces of metals, clean and with atoms or small molecules. r²SCAN missed 19 measured shifts of the substrate's own top atoms by 0.07 eV on average, or 20% of their mean size (RPBE by 0.06 eV and PBEsol by 0.06 eV), and by 0.1 at most, and had the right sign in 15 of the 15 of 0.2 eV or more. It missed 34 binding energies by 0.20 eV on average, or 0.05% (RPBE by 0.26 eV and PBEsol by 0.27 eV), and by 0.7 at most. In a change of those from one species or surface to another it missed by 0.29 eV, or 23% of the changes' mean size. That met our own marks. It had no case like this one, with such a species on this sort of substrate, so these values' errors may be larger. A transition metal's own line in a compound is less sure: r²SCAN missed 6 measured shifts of Ti, Cr, Fe and Co between gases by 0.45 eV on average, or 18% (HSE06 by 0.30 eV). The scale of Ti, Ru and Al is set in a metallic crystal, and carries over to other materials less well. On such scales r²SCAN's binding energies of gases were off from measurements by -0.1 to +0.1 eV for Sn, -1.2 to -0.3 eV for Ti, -1.1 to -0.3 eV for Cr, +0.3 to +0.4 eV for Fe and +0.2 to +0.9 eV for Co (at most 0.3%), and no other element was tested. A distance between such a line and another element's has that error too, and shifts between like compounds should be surer. On the molecules by which we chose the PAW files, r²SCAN's shifts differed on average from those of all-electron PySCF, whose whole core relaxes, by 0.09 eV for Ti (3%; 3 molecules; 0.10 eV in the final-state part alone), 0.08 eV for Br (3%; 4 molecules; 0.01 eV in the final-state part alone), 0.34 eV for Ru (5%; 3 molecules; 0.07 eV in the final-state part alone) and 0.15 eV for Al (6%; 6 molecules; 0.09 eV in the final-state part alone). In tests on Al, Cu or Ru, a line moved by 0.02 eV on average and 0.07 at most with the holes twice as far apart, at the same coverage (6 holes, in PBEsol); by 0.01 eV on average and 0.02 at most with a finer k-mesh (6 holes, in PBEsol); by 0.04 eV on average and 0.14 at most with a cutoff of 600 eV and exact projectors (6 holes, in r²SCAN). At the top of a tall species the holes' distance moved one by 0.11 eV. No thicker slab of a metal was tested. No shift of a surface species from a free molecule was checked against measurements, and such a one also has the error of the face's vacuum level. The lines are for this coverage, and include the field of the species in the other cells. In three PBEsol tests outside metals, a quarter of the coverage moved a line by 0.14 to 0.37 eV, or 14 to 27% of the species' change to the vacuum level. A line also depends on its structure: bonds 0.02 Å shorter moved one molecule's Hf 4f by 0.22 eV.", "substrate": {"about": "Its own lines are of a hole in a supercell of 128 atoms of the bulk crystal, at the slab's calculated lattice. The scales' crystals have lattices of their own, so even a pure metal's line can differ a little from the one that sets its scale.", "binding_energy_eV": {"Ru 3d5/2": {"r²SCAN": 278.67, "RPBE": 278.71, "PBEsol": 278.68}, "Al 2p3/2": {"r²SCAN": 71.62, "RPBE": 71.71, "PBEsol": 71.67}}, "clean_face's_work_function_eV": {"r²SCAN": 4.75, "RPBE": 4.58, "PBEsol": 4.8}, "work_function_with_the_species_in_r²SCAN_eV": 4.72}, "lines": [{"line": "Ti 2p3/2", "atom": "Ti1", "which_is": "Ti in Br3Ti, bonded to 3 Br, and to Ru and 2 Al of the surface", "atoms_like_it_with_itself": 1, "bond_lengths_ang": {"Br": [2.5, 2.51, 2.54], "surface Ru": [2.13], "surface Al": [3.13, 3.13]}, "height_over_the_clean_face's_outermost_heavy_atom_ang": 2.1, "doubt": "So cases with and without spin compare poorly.", "binding_energy_eV": {"RPBE": 454.51, "PBEsol": 454.48}, "shifts": [{"from": "free TiBr4's Ti bonded to 4 Br", "eV": {"RPBE": -4.65, "PBEsol": -4.48}, "initial-state_part_in_r²SCAN_eV": -1.8, "final-state_part_in_r²SCAN_eV": -3.03}], "in_r²SCAN": {"bader_charge_without_and_with_the_hole_e": [1.5, 1.15], "species'_gain_of_bader_electrons_with_the_hole": 1.2, "correction_for_the_hole's_images_already_included_eV": 0.0}}, {"line": "Br 3d5/2", "atom": "Br2", "which_is": "Br, bonded to 2 Ru of the surface", "atoms_like_it_with_itself": 1, "bond_lengths_ang": {"surface Ru": [2.57, 2.58]}, "height_over_the_clean_face's_outermost_heavy_atom_ang": 2.2, "binding_energy_eV": {"r²SCAN": 68.91, "RPBE": 69.01, "PBEsol": 69.03}, "shifts": [{"from": "free TiBr4's Br bonded to Ti", "eV": {"r²SCAN": -2.39, "RPBE": -2.36, "PBEsol": -2.22}, "initial-state_part_in_r²SCAN_eV": 0.16, "final-state_part_in_r²SCAN_eV": -2.55}], "in_r²SCAN": {"bader_charge_without_and_with_the_hole_e": [-0.47, -0.02], "species'_gain_of_bader_electrons_with_the_hole": 0.63, "correction_for_the_hole's_images_already_included_eV": -0.01}}, {"line": "Br 3d5/2", "atom": "Br3", "which_is": "Br in Br3Ti, bonded to Ti, and to Ru of the surface", "atoms_like_it_with_itself": 3, "bond_lengths_ang": {"Ti": [2.51], "surface Ru": [2.65]}, "height_over_the_clean_face's_outermost_heavy_atom_ang": 2.7, "binding_energy_eV": {"r²SCAN": 69.1, "RPBE": 69.18, "PBEsol": 69.19}, "shifts": [{"from": "free TiBr4's Br bonded to Ti", "eV": {"r²SCAN": -2.2, "RPBE": -2.19, "PBEsol": -2.06}, "initial-state_part_in_r²SCAN_eV": -0.02, "final-state_part_in_r²SCAN_eV": -2.18}], "in_r²SCAN": {"bader_charge_without_and_with_the_hole_e": [-0.54, -0.01], "species'_gain_of_bader_electrons_with_the_hole": 0.66, "range_of_the_like_atoms'_initial-state_shifts_from_this_one_eV": [-0.03, 0.27], "correction_for_the_hole's_images_already_included_eV": -0.02}}, {"line": "Ru 3d5/2", "atom": "Ru4", "which_is": "surface Ru bonded to 6 Al and 4 Ru, and to Br of the species", "atoms_like_it_with_itself": 5, "bond_lengths_ang": {"Al": [2.54, 2.57, 2.58, 2.6, 2.63, 2.67], "Ru": [2.93, 3.04, 3.07, 3.09], "species Br": [2.69]}, "height_over_the_clean_face's_outermost_heavy_atom_ang": 0.1, "binding_energy_eV": {"r²SCAN": 278.7, "RPBE": 278.74, "PBEsol": 278.73}, "shifts": [{"from": "the substrate's own line", "eV": {"r²SCAN": 0.04, "RPBE": 0.03, "PBEsol": 0.05}, "initial-state_part_in_r²SCAN_eV": 0.13, "final-state_part_in_r²SCAN_eV": -0.09}], "in_r²SCAN": {"bader_charge_without_and_with_the_hole_e": [-1.6, -1.44], "range_of_the_like_atoms'_initial-state_shifts_from_this_one_eV": [-0.09, 0.05], "correction_for_the_hole's_images_already_included_eV": 0.0}}, {"line": "Al 2p3/2", "atom": "Al5", "which_is": "surface Al bonded to 6 Ru and 3 Al, and to Ti of the species", "atoms_like_it_with_itself": 2, "bond_lengths_ang": {"Ru": [2.5, 2.51, 2.53, 2.57, 2.59, 2.62], "Al": [2.89, 2.93, 2.97], "species Ti": [3.13]}, "height_over_the_clean_face's_outermost_heavy_atom_ang": -0.1, "binding_energy_eV": {"r²SCAN": 71.86, "RPBE": 71.96, "PBEsol": 71.96}, "shifts": [{"from": "the substrate's own line", "eV": {"r²SCAN": 0.24, "RPBE": 0.26, "PBEsol": 0.29}, "initial-state_part_in_r²SCAN_eV": 0.47, "final-state_part_in_r²SCAN_eV": -0.23}], "in_r²SCAN": {"bader_charge_without_and_with_the_hole_e": [1.81, 0.38], "correction_for_the_hole's_images_already_included_eV": 0.0}}, {"line": "Ru 3d5/2", "atom": "Ru6", "which_is": "surface Ru bonded to 6 Al and 4 Ru, and to Ti of the species", "atoms_like_it_with_itself": 1, "bond_lengths_ang": {"Al": [2.6, 2.6, 2.6, 2.62, 2.62, 2.63], "Ru": [2.9, 2.93, 2.94, 2.97], "species Ti": [2.13]}, "height_over_the_clean_face's_outermost_heavy_atom_ang": 0.0, "binding_energy_eV": {"r²SCAN": 279.16, "RPBE": 279.19, "PBEsol": 279.15}, "shifts": [{"from": "the substrate's own line", "eV": {"r²SCAN": 0.5, "RPBE": 0.48, "PBEsol": 0.46}, "initial-state_part_in_r²SCAN_eV": 0.23, "final-state_part_in_r²SCAN_eV": 0.27}], "in_r²SCAN": {"bader_charge_without_and_with_the_hole_e": [-1.92, -1.83], "correction_for_the_hole's_images_already_included_eV": 0.0}}], "agreement_of_the_functionals": {"shifts_whose_sign_they_agree_on": 5, "shifts_whose_sign_they_disagree_on": 0, "other_shifts_within_0.1_eV_of_zero_in_one_or_more": 1, "their_mean_span": "0.13 eV, or 7% of the shifts' mean size"}, "clean_face's_top_atoms'_binding_energies_in_r²SCAN_eV": ["Ru bonded to 6 Al and 4 Ru, 0.0 Å deep: 278.53", "Al bonded to 6 Ru and 4 Al, 0.0 Å deep: 71.71", "Al bonded to 8 Ru and 6 Al, 2.1 Å deep: 71.68", "Ru bonded to 8 Al and 6 Ru, 2.1 Å deep: 278.81"], "structure": {"about": "In Å, with z along the outward normal. The atoms with lines are numbered, and the rest of the species and the slab's nearest atoms follow.", "cell_ang": [[11.907, 0.0, 0.0], [-5.954, 8.42, 0.0], [0.0, 0.0, 20.0]], "atoms": ["Ti1 0.00 0.00 0.00", "Br2 -1.48 -4.31 0.11", "Br3 -2.34 -0.64 0.66", "Ru4 2.92 -0.44 -1.92", "Al5 -1.55 1.70 -2.13", "Ru6 -0.01 -0.42 -2.09", "Br 0.01 2.51 0.40", "Br 2.30 -0.73 0.68", "Ru -3.00 1.65 -4.16", "Ru -0.01 1.65 -4.12", "Ru -3.04 3.75 -2.09", "Al 4.47 1.58 -2.09", "Ru -2.92 -4.67 -2.00", "Ru -2.94 -0.45 -1.91", "Al 1.53 1.71 -2.13", "Ru 0.02 -4.71 -1.95", "Al 1.48 -2.57 -2.08", "Ru -0.02 3.79 -2.00", "Al -1.56 -0.46 -4.17", "Al 1.55 -0.45 -4.17", "Al -1.50 -2.55 -2.11", "Al 4.42 -2.56 -2.05", "Al 4.43 -0.46 -4.12", "Al -1.49 3.77 -4.14", "Al 7.43 1.60 -2.05", "Ru 0.00 -2.57 -4.13", "Ru 5.95 -0.49 -2.07", "Ru 2.98 1.66 -4.16", "Ru 2.97 -2.57 -4.15"]}, "run_times": ["the ground state of a slab in VASP, in PBEsol and then RPBE and then r²SCAN (69 atoms): 1,504 s on 16 vCPUs (AMD EPYC).", "a core hole of a slab in VASP, in PBEsol and then RPBE and then r²SCAN, 6 runs (69 atoms): 872 to 1,631 s each on 16 vCPUs (AMD EPYC)."]}